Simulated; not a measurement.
{"formula": "Tl2CrCl5", "space_group": "P4/mmm", "property": "magnetic ground state among collinear orders", "method": {"name": "r²SCAN+U+rVV10 (U = 1 eV on Cr)", "program": "dft", "known_error": "On oxides and halides with a U in our tests, it told rightly whether a magnet has a net moment or is an antiferromagnet in 158 of 184, missed measured ordered moments by 0.3 μB on average, and gave an order to 10 of 11 that really have none. Its competing phases and elements may have used any of our builds. Put on one zero, their energies agreed within 0.13 meV per atom in nine of ten, but about one magnetic run in fifty ended in another state."}, "notes": ["The moments are spins alone, and a site's is that within a sphere whose radius is about 0.4 of its atom's shortest bond.", "The values with spin–orbit coupling rest on a further run, with no atom moved and the spins started along c. All the others leave it out.", "In our tests on five chlorides and bromides, the gap in r²SCAN with a U was up to 1.5 eV too narrow."], "caution": "Some of these results are doubtful; see the notes after them.", "structure": {"cell": {"a": 6.885, "c": 4.688}, "sites": [["Tl", "2e", 0, 0.5, 0.5], ["Cr", "1a", 0, 0, 0], ["Cl", "1b", 0, 0, 0.5], ["Cl", "4j", 0.2405, 0.2405, 0]], "relaxed_in": "r²SCAN+U+rVV10 (U = 1 eV on Cr)", "starting_structure": "a calculated one, made by putting other elements into a structure from the Materials Project or the Crystallography Open Database and relaxing it with the learned potential PET-OMat"}, "values": {"magnetic_order": "antiferromagnetic", "kind_of_order_is_decided_in_this_method": true, "net_moment_μB_per_formula_unit": 0.0, "site_moments_μB": {"Cr": [2.71, -2.71]}, "with_spin_orbit": {"sizes_of_spin_moments_μB": {"Cr": 2.71}}, "without_it_on_the_same_k_points": {"sizes_of_spin_moments_μB": {"Cr": 2.71}}, "list_of_orders": [{"order": "the ground state's order (spins opposed in all of the Cr–Cr pairs at 4.70 Å and all at 6.88 Å)", "energy_meV_per_magnetic_atom": -17.9}, {"order": "spins opposed in all of the Cr–Cr pairs at 4.70 Å and half at 6.88 Å", "energy_meV_per_magnetic_atom": -17.3}, {"order": "spins opposed in all of the Cr–Cr pairs at 4.70 Å and none at 6.88 Å", "energy_meV_per_magnetic_atom": -16.5}, {"order": "spins opposed in none of the Cr–Cr pairs at 4.70 Å and all at 6.88 Å", "energy_meV_per_magnetic_atom": -1.6}, {"order": "parallel spins", "energy_meV_per_magnetic_atom": 0}]}, "ground_state": {"method": "r²SCAN+U+rVV10", "program": "dft", "energy_above_hull_meV_per_atom": 53}, "notes_on_the_results": {"notes": ["By their coarse meshes of k-points, the list's energies can be several meV off.", "Spins are opposed in all of the Cr–Cr pairs at 4.69 Å. The spins form alternating (111) layers, 3.4 Å apart. The pairs that Cl bridges at over 140° are Cr–Cl–Cr at 4.69 Å (180°), all opposed.", "This is the lowest state found from seven collinear starts. The list's distances and energies, per Cr, are from rougher runs with fewer k-points, on the structure relaxed from parallel spins. With the two compared states relaxed and with the full k-points, this state lies 18.1 meV per Cr below parallel spins. The list leaves out further states, from −0.8 up."]}}